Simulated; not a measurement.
{"property": "binding energies and charge levels of a defect pair", "host": "wurtzite GaN", "formula": "GaN", "space_group": "P6_3mc", "defect": "a vacancy of Ga next to a vacancy of N", "symbol": "v_Ga–v_N", "method": "The defects' values and the gaps are calculated by DFT, and not measured. The main ones are the hybrid HSE06's, with r²SCAN's beside them where those were obtained. The program is the DFT code (and for some runs version 0.2.0), a plane-wave PAW code, at 420 eV, with one mean-value k-point in each supercell. In every functional the cell is held at r²SCAN's lattice, and the host's sites and the distances between them are r²SCAN's. At each charge r²SCAN relaxed many starts in the small cell (sites, bonds made or broken, spins and random moves), and the best of those in the main cell. HSE06 then relaxed the best few at the charges that might be stable, with further starts where a carrier might settle on one atom. Charged cells have Kumagai and Oba's correction (Phys. Rev. B 89, 195205), by our own code, with the static permittivity. Band edges are the perfect crystal's in the same functional, a hybrid's from a coarse mesh plus r²SCAN's change to a fine one, and they aren't shifted to the measured gap. As a check of the size, r²SCAN's lowest structures were relaxed again in the large cell. There is no spin–orbit coupling, dispersion term or vibrational energy. Each run's spin is collinear and fixed. Open shells with no net spin were tried only on dangling bonds in a covalent crystal, or where some moments had turned over by themselves. Holes on separate anions were mostly tried only with parallel spins, so their net spin is undecided.", "known_error": "Against 60 measured levels of pairs, most of them in Si and none a deep one in an oxide, this method's HSE06 missed by 0.09 eV on average and by at most 0.42, so close levels or spins may be in the wrong order, and 14 of the 60 came out metastable or at or beyond a band's edge. Against 18 measured binding energies HSE06 missed by 0.21 eV on average and by at most 0.74, nearly always binding too strongly. Other functionals' values weren't checked against measurements. Levels in wide-gap oxides and nitrides are probably less sure, since they move with the share of exact exchange. The large cell moved about 95% of r²SCAN's levels and bindings by 0.09 eV or less, though it tends to move a layered host's further. Searching 61 defects again, with three times the random moves, found a lower state in HSE06 for 5 of them, by 0.2 to 0.5 eV, and at 7 of 183 stable charges.", "definitions": "The two parts are nearest neighbours of their kinds of site, and an interstitial lies beside its partner or on an atom beside it. A binding energy is the separate parts' energy less the pair's, so it's positive where they attract. At a fixed charge the parts share it in the cheapest way that their counted states allow, which may leave a hole (h⁺) or an electron (e⁻) to the crystal. At a given Fermi level each has its own stable charge, and electrons come and go at that level. A neutral defect is the lowest of its neutral state and its charged ones with their carriers given to the crystal, at the band's edge or self-trapped. Each charge has the lowest sites, shape and spin that were found for it, so a level may join states on unlike sites. Levels are thermodynamic. Stable charges, structures and unlabelled values are HSE06's. A level at or just beyond an edge is of a localised state, and may lie inside the real gap, above all where HSE06's is too narrow. Another functional's values are for the same charges, from its own valence band, and may lie outside its own gap. They're left out where no such state was obtained in it, or its lowest isn't counted. A state isn't counted if a carrier has over 30% of its weight spread on the far half of the atoms, so shallow, hydrogen-like levels are missing, and such a donor or acceptor shows as charged across the gap. Nor is one in which the host breaks down at an extreme charge, by joining its anions with more holes than the parts bring or by further atoms leaving their sites, though most that have a milder charge's shape do count, as do most pairs with v_O at +2. Such states weren't searched in full. A state's energy is its cell's less the perfect cell's, with its electrons exchanged at the valence band's top and no reservoir for its atoms. Its nearest atoms are in Å from its middle. An atom's moment is the spin in its share of the cell, which can be a neighbour's dangling bond's. A small v is a vacancy.", "notes_with_values_in_HSE06_unless_they_name_another_method": ["Some of these results are doubtful; see the notes after them."], "band_gap_eV": {"HSE06": 3.2, "r2SCAN": 2.35}, "binding_energies": {"at_fixed_charge": [{"reaction": "v_Ga(+1) + v_N(+2) → v_Ga–v_N(+3)", "binding_eV": {"HSE06": 1.91, "r2SCAN": 1.77, "r2SCAN_in_the_large_cell": 1.8}}, {"reaction": "v_Ga(+1) + v_N(+1) → v_Ga–v_N(+2)", "binding_eV": {"HSE06": 2.19, "r2SCAN": 2.13, "r2SCAN_in_the_large_cell": 2.11}}, {"reaction": "v_Ga(0) + v_N(+1) → v_Ga–v_N(+1)", "binding_eV": {"HSE06": 2.13, "r2SCAN": 1.82, "r2SCAN_in_the_large_cell": 1.78}}, {"reaction": "v_Ga(-1) + v_N(+1) → v_Ga–v_N(0)", "binding_eV": {"HSE06": 2.32, "r2SCAN": 2.06, "r2SCAN_in_the_large_cell": 2.0}}, {"reaction": "v_Ga(-2) + v_N(+1) → v_Ga–v_N(-1)", "binding_eV": {"HSE06": 2.62, "r2SCAN": 2.61, "r2SCAN_in_the_large_cell": 2.6}}, {"reaction": "v_Ga(-3) + v_N(+1) → v_Ga–v_N(-2)", "binding_eV": {"HSE06": 3.01, "r2SCAN": 3.01, "r2SCAN_in_the_large_cell": 3.02}}], "by_fermi_level_in_HSE06": [{"fermi_level": "the valence band's top", "reaction": "v_Ga(+1) + v_N(+3) + e⁻ → v_Ga–v_N(+3)", "doubt": "Undecided, since in HSE06 it would move by -0.6 eV with the rearranged states that aren't counted.", "binding_eV": {"HSE06": 1.44}}, {"fermi_level": "mid-gap", "reaction": "v_Ga(-1) + v_N(+1) + e⁻ → v_Ga–v_N(-1)", "binding_eV": {"HSE06": 2.39}}, {"fermi_level": "the conduction band's bottom", "reaction": "v_Ga(-3) + v_N(0) → v_Ga–v_N(-2) + e⁻", "binding_eV": {"HSE06": 2.9}}], "between_neutral_defects_in_HSE06": {"binding_eV": {"HSE06": 3.99}, "with_their_carriers_in_the_crystal": []}, "further_apart_in_r2SCAN": {"charge": 0, "about": "Some pairings beyond nearest neighbours, on the nearest pair's kinds of site, each relaxed once at its spin, with no search. A negative energy means that it's bound more strongly.", "pairings": [{"sites_apart_Å": 3.23, "energy_above_the_nearest_pair_eV": {"r2SCAN": 1.58}}]}}, "stable_charges_in_HSE06": [3, 2, 1, 0, -1, -2], "charge_transition_levels": [{"transition": "(+3/+2)", "above_valence_band_eV": {"HSE06": 0.1, "r2SCAN": -0.5, "r2SCAN_in_the_large_cell": -0.46}, "below_conduction_band_in_HSE06_eV": 3.09}, {"transition": "(+2/+1)", "above_valence_band_eV": {"HSE06": 0.78, "r2SCAN": 0.35, "r2SCAN_in_the_large_cell": 0.37}, "below_conduction_band_in_HSE06_eV": 2.41}, {"transition": "(+1/0)", "above_valence_band_eV": {"HSE06": 1.22, "r2SCAN": 0.75, "r2SCAN_in_the_large_cell": 0.78}, "below_conduction_band_in_HSE06_eV": 1.97}, {"transition": "(0/-1)", "above_valence_band_eV": {"HSE06": 1.53, "r2SCAN": 0.8, "r2SCAN_in_the_large_cell": 0.76}, "below_conduction_band_in_HSE06_eV": 1.67}, {"transition": "(-1/-2)", "above_valence_band_eV": {"HSE06": 1.83, "r2SCAN": 1.34, "r2SCAN_in_the_large_cell": 1.32}, "below_conduction_band_in_HSE06_eV": 1.37}], "parts_alone": {"v_Ga": {"stable_charges_in_HSE06": [1, 0, -1, -2, -3], "charge_transition_levels": [{"transition": "(+1/0)", "above_valence_band_eV": {"HSE06": 0.72, "r2SCAN": 0.04, "r2SCAN_in_the_large_cell": 0.04}, "below_conduction_band_in_HSE06_eV": 2.48}, {"transition": "(0/-1)", "above_valence_band_eV": {"HSE06": 1.42, "r2SCAN": 0.98, "r2SCAN_in_the_large_cell": 1.0}, "below_conduction_band_in_HSE06_eV": 1.78}, {"transition": "(-1/-2)", "above_valence_band_eV": {"HSE06": 1.83, "r2SCAN": 1.36, "r2SCAN_in_the_large_cell": 1.35}, "below_conduction_band_in_HSE06_eV": 1.37}, {"transition": "(-2/-3)", "above_valence_band_eV": {"HSE06": 2.22, "r2SCAN": 1.74, "r2SCAN_in_the_large_cell": 1.74}, "below_conduction_band_in_HSE06_eV": 0.98}]}, "v_N": {"stable_charges_in_HSE06": [3, 1, 0], "charge_transition_levels": [{"transition": "(+3/+1)", "above_valence_band_eV": {"HSE06": 0.43, "r2SCAN": -0.14, "r2SCAN_in_the_large_cell": -0.13}, "below_conduction_band_in_HSE06_eV": 2.77}, {"transition": "(+1/0)", "above_valence_band_eV": {"HSE06": 3.09, "r2SCAN": 2.42, "r2SCAN_in_the_large_cell": 2.42}, "below_conduction_band_in_HSE06_eV": 0.11}], "levels_of_metastable_charges_between": [{"transition": "(+3/+2)", "above_valence_band_eV": {"HSE06": 0.47, "r2SCAN": -0.13, "r2SCAN_in_the_large_cell": -0.11}, "below_conduction_band_in_HSE06_eV": 2.73}, {"transition": "(+2/+1)", "above_valence_band_eV": {"HSE06": 0.38, "r2SCAN": -0.15, "r2SCAN_in_the_large_cell": -0.14}, "below_conduction_band_in_HSE06_eV": 2.81}], "levels_at_or_just_beyond_an_edge_in_HSE06": [{"transition": "(0/-1)", "above_valence_band_eV": {"HSE06": 3.19, "r2SCAN": 2.61, "r2SCAN_in_the_large_cell": 2.61}, "below_conduction_band_in_HSE06_eV": 0.01}]}}, "states": [{"method": "HSE06", "charge": 4, "stable_for_fermi_levels_eV": null, "net_spin_μB": 0, "structure": "A 4-fold site of Ga is empty. A 4-fold site of N is empty. The two empty sites are 1.95 Å apart.", "energy_eV": {"HSE06": 4175.84}, "of_which_Kumagai_Oba_correction_eV": 1.437}, {"method": "HSE06", "charge": 3, "stable_for_fermi_levels_eV": [0.0, 0.1], "net_spin_μB": 1, "structure": "A 4-fold site of Ga is empty. A 4-fold site of N is empty. The two empty sites are 1.95 Å apart. Its largest moments, in μB, are 0.87 on N, -0.86 on N and 0.86 on N. With opposed moments it may be a broken-symmetry stand-in, in which case the true spin state and the gaps to other spins may differ.", "energy_eV": {"HSE06": 4173.244}, "of_which_Kumagai_Oba_correction_eV": 0.839, "nearest_atoms": ["N 1.79 -1.95 -0.39", "N -1.80 -1.95 -0.40", "N 0.00 -0.92 2.51", "Ga -1.93 2.03 0.45", "Ga 1.93 2.03 0.45", "Ga 0.00 0.92 -2.76"], "next_state_found": {"method": "HSE06", "higher_by_eV": {"HSE06": 0.03}, "net_spin_μB": 3, "structure": "A 4-fold site of Ga is empty. A 4-fold site of N is empty. The two empty sites are 1.95 Å apart. Its largest moments, in μB, are 0.88 on N, 0.88 on N and 0.87 on N."}}, {"method": "HSE06", "charge": 2, "stable_for_fermi_levels_eV": [0.1, 0.78], "net_spin_μB": 2, "structure": "A 4-fold site of N is empty. A 4-fold site of Ga is empty. The two empty sites are 1.95 Å apart. Its largest moments, in μB, are 0.83 on N, 0.83 on N and 0.14 on N.", "energy_eV": {"HSE06": 4173.347}, "of_which_Kumagai_Oba_correction_eV": 0.23, "nearest_atoms": ["N -0.79 -0.46 2.29", "N -0.80 -2.52 -0.40", "N -2.59 0.57 -0.40", "Ga 0.79 2.67 0.46", "Ga 2.71 -0.66 0.46", "Ga 0.79 0.46 -2.75"], "next_state_found": {"method": "HSE06", "higher_by_eV": {"HSE06": 0.18}, "net_spin_μB": 2, "structure": "A 4-fold site of Ga is empty. A 4-fold site of N is empty. The two empty sites are 1.95 Å apart. Its largest moments, in μB, are 0.82 on N, 0.82 on N and 0.15 on N."}}, {"method": "HSE06", "charge": 1, "stable_for_fermi_levels_eV": [0.78, 1.22], "net_spin_μB": 1, "structure": "A 4-fold site of N is empty. A 4-fold site of Ga is empty. The two empty sites are 1.95 Å apart. Its largest moments, in μB, are 0.85 on N.", "energy_eV": {"HSE06": 4174.132}, "of_which_Kumagai_Oba_correction_eV": -0.049, "nearest_atoms": ["N -0.79 -0.43 2.35", "N -0.79 -2.38 -0.37", "N -2.60 0.58 -0.41", "Ga 2.69 -0.66 0.46", "Ga 0.79 2.66 0.47", "Ga 0.78 0.44 -2.74"], "next_state_found": {"method": "HSE06", "higher_by_eV": {"HSE06": 0.42}, "net_spin_μB": 1, "structure": "A 4-fold site of N is empty. A 4-fold site of Ga is empty. The two empty sites are 1.95 Å apart. Its largest moments, in μB, are 0.85 on N, -0.84 on N, 0.20 on Ga, 0.20 on Ga and 0.19 on Ga. With opposed moments it may be a broken-symmetry stand-in, in which case the true spin state and the gaps to other spins may differ."}}, {"method": "HSE06", "charge": 0, "stable_for_fermi_levels_eV": [1.22, 1.53], "net_spin_μB": 0, "structure": "A 4-fold site of N is empty. A 4-fold site of Ga is empty. The two empty sites are 1.95 Å apart.", "energy_eV": {"HSE06": 4175.356}, "of_which_Kumagai_Oba_correction_eV": 0, "nearest_atoms": ["N -0.78 -2.42 -0.38", "N -0.77 -0.45 2.41", "N -2.50 0.54 -0.38", "Ga 0.77 2.65 0.46", "Ga 2.69 -0.67 0.46", "Ga 0.76 0.44 -2.73"], "next_state_found": {"method": "HSE06", "higher_by_eV": {"HSE06": 0.13}, "net_spin_μB": 2, "structure": "A 4-fold site of N is empty. A 4-fold site of Ga is empty. The two empty sites are 1.95 Å apart. Its largest moments, in μB, are 0.83 on N, 0.83 on N and 0.11 on N."}}, {"method": "HSE06", "charge": -1, "stable_for_fermi_levels_eV": [1.53, 1.83], "net_spin_μB": 1, "structure": "A 4-fold site of N is empty. A 4-fold site of Ga is empty. The two empty sites are 1.95 Å apart. Its largest moments, in μB, are 0.84 on N.", "energy_eV": {"HSE06": 4176.885}, "of_which_Kumagai_Oba_correction_eV": 0.358, "nearest_atoms": ["Ga 1.48 -1.82 0.27", "Ga -1.50 -1.81 0.27", "Ga 0.00 -0.95 -2.18", "N -1.68 1.91 -0.36", "N 0.02 0.92 2.39", "N 1.81 1.97 -0.40"]}, {"method": "HSE06", "charge": -2, "stable_for_fermi_levels_eV": [1.83, 3.2], "net_spin_μB": 0, "structure": "A 4-fold site of Ga is empty. A 4-fold site of N is empty. The two empty sites are 1.95 Å apart.", "energy_eV": {"HSE06": 4178.715}, "of_which_Kumagai_Oba_correction_eV": 1.043, "nearest_atoms": ["Ga 0.00 1.73 1.59", "Ga 1.50 -0.87 1.59", "Ga -1.50 -0.87 1.59", "N 0.00 1.98 -1.65", "N -1.72 -0.99 -1.65", "N 1.72 -0.99 -1.65"]}], "search": {"charges_tried": [-4, -3, -2, -1, 0, 1, 2, 3, 4], "r2SCAN_relaxations_in_the_small_cell": 452, "r2SCAN_relaxations_in_the_main_cell": 40, "HSE06_relaxations": 28}, "host_crystal": {"lattice": "relaxed in r²SCAN", "primitive_cell_Å": ["3.1830 0.0000 0.0000", "-1.5915 2.7566 0.0000", "0.0000 0.0000 5.1833"], "atoms_Å": ["Ga 0.0000 1.8377 0.0001", "Ga 1.5915 0.9189 2.5917", "N 0.0000 1.8377 1.9530", "N 1.5915 0.9189 4.5447"], "static_permittivity_in_r2SCAN_xx_yy_zz": [9.6, 9.6, 10.6], "supercells": {"small": {"atoms": 72, "nearest_image_Å": 9.9}, "main": {"atoms": 156, "nearest_image_Å": 12.6, "matrix": [[3, -1, 1], [-2, -3, 2], [1, -2, -2]], "k_point": [0.23, 0.27, 0.25]}, "large": {"atoms": 312, "nearest_image_Å": 16.4}}}, "notes_on_the_results": {"notes_with_values_in_HSE06_unless_they_name_another_method": ["v_Ga–v_N(+3) has another spin within 0.1 eV, so its spin is undecided.", "For v_Ga–v_N(+2), 1 of 11 relaxations in HSE06 gave no result, so a lower state may be missing.", "v_Ga(+1) has another spin within 0.1 eV, so its spin is undecided.", "v_Ga(0) has another spin within 0.1 eV, so its spin is undecided.", "v_Ga(+2) has a state in which atoms of the host have joined or left their sites to take the further holes, which isn't counted. It would lie under the less positive charges for a Fermi level below 0.34 eV.", "v_Ga(+3) has a state in which atoms of the host have joined or left their sites to take the further holes, which isn't counted. It would lie under the less positive charges for a Fermi level below 0.28 eV."]}, "run_times": ["search of many r²SCAN relaxations, four at a time, in the small cell, 15 runs (70 to 71 atoms): 623 to 2,184 s each on 16 vCPUs (AMD EPYC).", "r²SCAN relaxation, in the main cell, 46 runs: 49 to 549 s each on 8 vCPUs (AMD EPYC).", "HSE06 band edges, in the primitive cell (4 atoms): 11 s on 32 vCPUs (AMD EPYC).", "r²SCAN band edges, in the primitive cell, 2 runs (4 atoms): 6 to 9 s each on 32 vCPUs (AMD EPYC).", "HSE06 relaxation, in the main cell, 28 runs: 6 to 22 s each on one H100.", "HSE06 relaxation, in the main cell, which ended unfinished, 2 runs: 70 to 119 s each on one H100.", "r²SCAN relaxation, in the large cell: 58 s on 32 vCPUs (AMD EPYC).", "r²SCAN relaxation, in the large cell, 6 runs: 6 to 10 s each on one H100."]}